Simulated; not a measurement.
{"formula": "Na3Cd2AsO6", "space_group": "C2/m", "property": "self-trapping of a carrier as a small polaron", "of": {"carrier": "electron"}, "method": {"name": "r²SCAN supercell at one k-point, searched from several distortions in PBEsol, with the carrier's self-interaction avoided by taking its energy from an orbital of the distorted, neutral cell and its forces from a run with a twentieth of it, and corrected for the cell's size", "program": "VASP 6.6.1, with our DFT code for the permittivities, and pydefect 0.10.1 for the correction", "known_error": "In 34 cases in oxides and halides, of which only three were free holes, it agreed with measurement on whether a carrier traps itself."}, "notes": ["A starting distortion around a single atom was calculated for As and Cd, and for no other element.", "The remaining notes are on the crystal's structure and ground state.", "The gap of an oxide of Zn, Cd, In or tetravalent Sn in r²SCAN is often half the real one."], "values": {"trapping_energy_eV": 0.0}, "structure": {"cell": {"a": 5.585, "b": 9.633, "c": 5.664, "beta": 110.02}, "sites": [["Na", "2a", 0, 0, 0], ["Na", "4g", 0, 0.3356, 0], ["Cd", "4h", 0, 0.1672, 0.5], ["As", "2d", 0, 0.5, 0.5], ["O", "4i", 0.2926, 0, 0.6979], ["O", "8j", 0.2076, 0.3612, 0.7089]], "relaxed_in": "r²SCAN", "starting_structure": "a calculated one from the Open Quantum Materials Database"}, "ground_state": {"method": "r²SCAN", "program": "our DFT code", "energy_above_hull_meV_per_atom": 96, "magnetic_order": "none"}, "notes_on_the_results": {"notes": ["The supercell has 72 atoms, and its images lie 9.6 Å apart. In that cell, at one mean-value k-point, away from Γ, VASP relaxed two starting distortions with PBEsol, and then with r²SCAN the lowest that stayed localised and the likeliest that didn't. In r²SCAN, at that k-point, the undistorted cell's lowest empty orbital is 53% on O, 23% on Cd, 15% on As and 9% on Na, counting only what lies within spheres about the atoms, which would miss much of it if it is s-like. The electron's level is the energy of the lowest empty orbital of the distorted, neutral cell.", "A localised electron is only metastable, and costs 0.46 eV more than a free one at the conduction-band bottom. So the trapping energy is given as 0. Its level lies 1.03 eV below that edge, and the distortion costs 1.49 eV.", "26% of its orbital is on one As, with 62% in all on six O nearby. The As's 6 bonds to O, of 1.87 to 1.90 Å, lengthen by between 0.13 and 0.16 Å.", "These energies already include pydefect's correction for the cell's small size, mostly for the ions' polarisation beyond it. It lowers the electron's energy by 0.39 eV and deepens its level by 0.80 eV, but those parts depend on the supercell, and only the totals belong to the crystal. The correction uses a high-frequency permittivity of 3.0 to 3.9 by axis, and a static permittivity of 8.1 to 16.6 by axis."]}, "run_times": {"this_property": ["Our DFT code, r²SCAN single point (12 atoms, 4×4×4 k-mesh): 8 s on 4 vCPUs (Intel Xeon).", "Our DFT code, r²SCAN DFPT Γ-point phonons, permittivity and Born charges with their ground state (12 atoms, 96 k-points, further k-points of its own for the field's response): 64 s on 16 vCPUs (Intel Xeon).", "pydefect, finite-size charge corrections, 3 runs: 2 to 4 s each on 4 vCPUs (AMD EPYC), summing to 9 s."]}}